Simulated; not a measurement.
{"formula": "In2CrNpO8", "space_group": "Cmmm", "property": "refractive index and optical absorption", "method": {"name": "r²SCAN by independent particles, moved to HSE06's gap, without excitons, local fields, phonons or spin–orbit coupling", "program": "dft", "known_error": "We have no test on magnets, and in our tests on 54 other crystals with direct gaps over 1.2 eV, it missed the refractive index measured below the gap by 3% on average."}, "notes": ["Spin–orbit coupling, which is left out, splits a partly filled f shell, and may change the gap and this spectrum markedly.", "The onsets share the error of HSE06's gap. We have no test on such magnets, and in our tests on four magnetic dioxides of actinides HSE06 missed the measured gap by 0.3 eV on average.", "The remaining notes are on the crystal's structure and ground state.", "A partly filled 5f shell has several states in r²SCAN, and a calculation can end in one that is up to 0.1 eV per atom above the lowest, with another gap and another ranking of the magnetic orders.", "The ground state's moments on neptunium are the spins alone, without the orbital moments that spin–orbit coupling brings. The real moments on neptunium, and their order, may be quite different, or they may vanish.", "r²SCAN puts the filled 5f levels of neptunium too high and the empty ones too low, so the real gap may be much wider than r²SCAN's, as it was by 1.5 to 2 eV in our tests of three dioxides.", "r²SCAN can choose the wrong magnetic order, or give one to a crystal that really has none."], "caution": "Some of these results are doubtful; see the notes after them.", "structure": {"cell": {"a": 6.696, "b": 6.902, "c": 6.403}, "sites": [["In", "4k", 0, 0, 0.2372], ["Cr", "2b", 0.5, 0, 0], ["Np", "2c", 0.5, 0, 0.5], ["O", "4g", 0.2235, 0, 0], ["O", "4h", 0.198, 0, 0.5], ["O", "8n", 0, 0.3167, 0.2393]], "relaxed_in": "r²SCAN", "starting_structure": "a calculated one from the Alexandria database"}, "values": {"refractive_index_at_long_wavelengths": 2.25, "electronic_permittivity": 5.05, "refractive_index_at_589_nm": 2.35, "refractive_index_at_589_nm_by_polarisation": {"along a": 2.51, "along b": 2.1, "along c": 2.43}, "birefringence_at_long_wavelengths": 0.332, "birefringence_at_589_nm": 0.411, "abbe_number": null, "onset_of_direct_absorption_at_1_per_μm_eV": 2.98, "onset_above_band_gap_eV": 0.57, "onset_of_direct_absorption_at_10_per_μm_eV": 3.58, "direct_absorption_at_589_nm_per_μm": 0, "efficiency_of_an_ideal_solar_cell_0.5_μm_thick_by_direct_absorption_percent": 4.2}, "ground_state": {"method": "r²SCAN", "program": "dft", "energy_above_hull_meV_per_atom": 50, "magnetic_order": "antiferromagnetic", "kind_of_order_is_decided_in_this_method": false}, "notes_on_the_results": {"notes": ["Every transition is moved up by 1.80 eV, which makes the least direct gap 2.49 eV, as in HSE06. The band gap in HSE06 is 2.41 eV, and without phonons nothing is absorbed between the two.", "The transition across r²SCAN's least direct gap is forbidden or nearly so: its Kane energy 2|p|²/m is under 0.01 eV. No transition at that point up to 3.0 eV higher has a mean Kane energy of 1 eV.", "Direct absorption that is under 1 per μm, but can still matter in a thick piece, begins at the least direct gap of 2.49 eV.", "Some polarisation reaches 1 per μm at 2.95 eV, and at 3.51 eV all of them do, a spread of 0.56 eV. By axis, it is first reached at 2.96 eV along a, 2.97 eV along b and 3.51 eV along c. In between, the strongest absorption falls back to 1.1 per μm, at 3.40 eV.", "Up to 9 eV, the mean ε₂, smoothed by 0.1 eV, has peaks of 0.36 at 3.1 eV, 3.6 at 3.8 eV, 3.9 at 4.7 eV and 5.6 at 7.2 eV.", "The mean index rises by 0.0973 from 656 to 486 nm, for an Abbe number of 13.9, which doesn't count, since the crystal absorbs at or near those wavelengths.", "Sunlight (AM1.5G) offers 7.4 mA/cm² above the band gap of 2.41 eV, of which a film 500 nm thick on a mirror, with no reflection at its front, absorbs 2.2 by direct transitions. With only the radiative loss of a perfect absorber with that gap, a film's efficiency would be 4.2%. That is as uncertain as the absorption near the edge.", "The shift exceeds the gap that it corrects, so the strength of the absorption near the edge is uncertain. Where that absorption is strong, the index is uncertain too, even at long wavelengths. In a magnet one shift for all transitions is crude, and those within an ion's own shell, which colour many such crystals, are missing. With Np, spin–orbit coupling could lower the edge by anything from almost nothing to about 1.2 eV, and no value from this spectrum is corrected for that. If p, d or f levels of Np form a band edge, spin–orbit coupling mixes them, which can brighten a weak or forbidden transition, though not one that parity forbids, and can shrink the spread between polarisations. r²SCAN misplaces the f levels of Np, so the transitions from or to them are unreliable.", "The order of its spins splits polarisations that the given structure makes alike, so the spread of the onsets is unsure, and the birefringence may owe something to that order.", "The remaining notes are on the crystal's structure and ground state.", "The magnetic order is undecided, since the lowest states are too close to rank with confidence.", "The gap depends on the order: in r²SCAN and on the same k-points, another state, with a net moment of 3.0 μB per formula unit, has a gap that is 0.23 eV narrower."]}, "run_times": {"this_property": ["HSE06 single point with band energies, 2 runs (24 atoms, 30 k-points, bands at 6 k-points, spin-polarised): 9.3 to 9.4 min each on 16 vCPUs (Intel Xeon).", "PBEsol+U single point, 2 runs (24 atoms, 12 k-points, spin-polarised): 19 to 29 s each on 4 vCPUs (Intel Xeon).", "PBEsol+U search for the lowest filling of the orbitals (24 atoms, 12 k-points, spin-polarised, light settings): 5.4 min on 4 vCPUs (Intel Xeon).", "r²SCAN single point with independent-particle optics, 2 runs (24 atoms, 128 k-points, spin-polarised): 79 s (1 k-point for the optics, 65 empty bands) and 17 min (101 empty bands, k·p interpolation between the k-points) on 16 vCPUs (Intel Xeon).", "Together these used 10 vCPU-hours."]}}